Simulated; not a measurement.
{"formula": "AcGa(PO4)2", "space_group": "P-3", "property": "Bader charges", "method": {"name": "r²SCAN, with Bader's analysis of the density", "program": "our DFT code", "known_error": "In our tests on over 100 crystals, our DFT code's and VASP's mean charges of an element differed by 0.01 e in the median, and by about 0.3 e at most, in perchlorates, where our DFT code's match a calculation with all the electrons."}, "notes": ["A Bader charge is not an oxidation state: in a salt it's usually smaller, and in an alloy it also counts how the atoms share the space.", "Our own script averages the atoms' charges, and gives any maximum of the density on a bond between two like atoms of a non-metal or metalloid to those atoms.", "The values leave out spin–orbit coupling.", "The remaining notes are on the crystal's structure and ground state.", "The gap in r²SCAN is typically 20 to 30% too narrow, by our tests."], "structure": {"cell": {"a": 4.89, "c": 7.104}, "sites": [["Ga", "1a", 0, 0, 0], ["Ac", "1b", 0, 0, 0.5], ["P", "2d", "1/3", "2/3", 0.2351], ["O", "2d", "1/3", "2/3", 0.4524], ["O", "6g", 0.0718, 0.3382, 0.1736]], "relaxed_in": "r²SCAN", "starting_structure": "a calculated one from the Alexandria database"}, "values": {"mean_charges_e": {"Ga": 2.14, "Ac": 2.42, "P": 3.88, "O": -1.54}, "mean_basin_volumes_Å3": {"Ga": 6.6, "Ac": 20.9, "P": 2.8, "O": 14.3}}, "ground_state": {"method": "r²SCAN", "program": "our DFT code", "energy_above_hull_meV_per_atom": 17, "magnetic_order": "none"}, "run_times": {"this_property": ["Our DFT code, r²SCAN single point with Bader charges (12 atoms, 288 k-points): 24 s on 4 vCPUs (Intel Xeon)."]}}